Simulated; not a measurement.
{"title": "Selective deposition: binding and first reactions of HCOOH [formic acid] on bare Cu(111)", "notation": "A star marks what is bound to the surface.", "series": [{"series": "Selective deposition: HCOOH [formic acid] on each surface", "what_changes": "the surface"}, {"series": "Selective deposition: each inhibitor on bare Cu(111)", "what_changes": "the inhibitor"}], "method": {"slab": "The slab was cut from the bulk crystal, with 4 atomic layers. The lowest 2 are held at the bulk's places. For this record DFT relaxed all but the 32 held atoms of the slab's 64 (Cu₆₄), in a periodic cell of 10.07 by 10.07 Å at 120° (0.88 nm²) that is 22.5 Å high.", "dft": "Plane-wave PAW DFT, with a cutoff of 540 eV (around which the plane waves fade out), a 4×4 mesh of k-points shifted from Γ by 0.5 and 0.5 of a step, Gaussian smearing of 0.2 eV and a dipole correction. Each gas is one molecule in a box, at the same cutoff. Structures were converged on r²SCAN+rVV10's own forces, to 0.03 eV/Å unless a doubt says otherwise, by our optimiser, in which a learned potential only chooses the next point. Each energy is then a single point with a search for lower electronic states, magnetic ones included. The values in optB88-vdW, rev-vdW-DF2 and RPBE are such single points on r²SCAN+rVV10's structures, and not those methods' own minima or saddles. RPBE has no dispersion term, so can put a state that dispersion binds, as it does a large adsorbed molecule, far too high.", "search_for_poses": "Poses of the whole molecule were proposed by the learned potential PET-MAD-S 1.6.0 and another learned potential, from 208 starts and by brief heating. DFT relaxed 6 of the lowest. The bound state is the lowest that stayed whole, of those and of the reactions' own starts, and a lower one may exist.", "search_for_reactions": "The sorts of reaction were chosen by rule, from the molecule's groups and the face's sites. Each was searched with the potential PET-MAD (PET-MAD-S 1.6, learned from r²SCAN without spin), with D3(BJ) added, from many docked starts at a few sites of each kind and from the lowest poses, by climbing from half-made bonds and by driving them. DFT followed the likeliest paths of the likeliest sorts, going by their tops and by how firmly their products are held. A product is its own path's, and a lower one may lie at another site. A saddle has a negative curvature in DFT, and was followed down on both sides. No barrier was searched for between the gas, the bound state and a path's own start. A lower path, or another reaction altogether, may exist.", "warnings": "The optimiser's points go through the program's interface for dynamics, which can warn of a trajectory's energy whenever the search jumps to an unrelated structure. A real change of electronic state at a given structure shows against its single point, and is then listed as a doubt.", "states": "All of these are r²SCAN+rVV10's, unless a key names another method. An atom's number is its place in the cell, and a bonded neighbour is any atom within about 1.3 times the sum of the covalent radii, which at a saddle can be a mere contact. Energies count from the surface before the step, with any arriving gas far away. An imaginary wavenumber is from DFT's curvature along a direction that the optimiser's model gave, so its size is a lower limit. Where a molecule has no bound empty level, its LUMO is a state of its box. A d band's centre is taken from 10 eV below the Fermi level to 5 eV above. The dipole is the whole cell's, and is positive where its positive end is on top. Lists of vibrations hold the other atoms still, and so can give a smaller imaginary one. Positions are those of the molecule and the atoms that hold it, with the vacuum along +z."}, "known_errors": ["This method's transition states missed our check against measurements: r²SCAN+rVV10 put 18 of 19, mostly of small molecules on silicon and metals, lower against the gas than experiments do, and was off by 0.38 eV on average (76% of their mean size, or 3.7 decades in a rate at 250 °C), and rev-vdW-DF2 by 0.30 eV (59%). A second check judged r²SCAN+rVV10's mean errors by pass marks that we fixed beforehand. Its measurements are mostly of small molecules, and its desorptions mostly of weakly bound ones, near 200 K. The 55 free-energy barriers to desorption from metals were 22% off, mostly too high, which passes, but is no better than guessing one value for all (rev-vdW-DF2 was 30% off, mostly too low, and misses). Without Au and Ag r²SCAN+rVV10's error is 32%, which would miss. The 31 on bare oxides and graphite were 18% off, which passes (rev-vdW-DF2 was 29% off, and misses). The 20 prefactors of desorption were 1.5 decades off, mostly too high, which only just passes, but is no better than guessing one value for all. The 16 free-energy barriers to a first reaction on metals were 26% off, mostly too low, which misses (rev-vdW-DF2 was 26% off, mostly too low, and misses). The 14 free-energy barriers to a layer's decomposition on metals were 51% off, mostly too high, which misses, and is no better than guessing one value for all (rev-vdW-DF2 was 50% off, and misses). The worst was four times too high, in a perfect layer that left its fragments no free site, and 3 more layers gave no value. The 10 chances that a precursor reacts at a collision were 4.2 decades off, too high in 8, which misses, and is no better than guessing one value for all (rev-vdW-DF2 was 4.0 decades off, too high in 8, and misses). About half of those references are our estimates from the dose that saturates a face, whereas the calculation is for its best site. The 12 chances that H₂ or CH₄ reacts at a collision with a metal were 1.6 decades off, too high in 12, which passes (rev-vdW-DF2 was 1.0 decades off, too high in 10, and passes). The 43 full layers' densities were 27% off, which misses. On metals the outcome was right for 42 of 43 molecules that react on heating, and 18 of 27 that leave whole, which misses. Another 5 of its slowest cases hadn't ended. No rate was checked for a precursor of Mo, Ru or Hf, on a native oxide, or for any precursor on a layer.", "In r²SCAN+rVV10, 39 bound states moved by 0.02 eV on average (1% of the binding), and by 0.2 eV at most. The tops of 34 fastest reactions moved by 0.11 eV (11% of the barrier): four were lower by 0.1 to 0.5 eV, and three were higher, the worst by 0.8 and 1.2 eV. Once a slower reaction's top fell by 0.5 eV, which made it the fastest. Both searches share their potentials and their rules for sites, so they can miss the same path.", "Outside the rates, energies are electronic ones, extrapolated to no smearing, with no zero-point, thermal or entropy terms and no spin–orbit coupling. They hold for this slab and coverage, and the slab's size wasn't varied for this case.", "The face is one ideal slab, without steps, defects or impurities other than any that its description names, and it carries one such molecule in each cell.", "These are calculated steps on ideal slabs, and no forecast of whether or where a film grows, even where the methods agree. A rule that we built on such steps called 22 of 50 published cases of selective deposition rightly (44%), where always saying “no selectivity” gets 25."], "binding": {"value": {"quantity": "adsorption energy, which is negative where it binds. With its sign turned it's the barrier to desorption, if none lies in the way of adsorption", "eV": {"r²SCAN+rVV10": -0.6, "optB88-vdW": -0.45, "rev-vdW-DF2": -0.4, "RPBE": 0.14}, "agreement": "The slab's 3 methods with dispersion agree on the sign, and span 0.20 eV, or 33% of r²SCAN+rVV10's value. RPBE, without dispersion, has the opposite sign to r²SCAN+rVV10."}, "relaxed_poses_above_the_lowest_in_r²SCAN+rVV10_eV": "0.00, 0.00, 0.00, 0.00, 0.00, 0.00. These are the relaxations' own energies, before any search for a lower magnetic state.", "held_by": "1 bond between its O and the face's Cu", "shortest_distances_Å": {"its O to the face's Cu": 2.12}, "states": {"the surface alone": {"bonded_neighbours_Å": {"Cu53": "9 Cu at 2.50 to 2.52", "Cu58": "9 Cu at 2.50 to 2.52"}, "bader_charges_e": {"Cu53": -0.03, "Cu58": -0.03}, "work_function_eV": 4.93, "d_band_centres_from_the_fermi_level_eV": {"Cu53": -2.64, "Cu58": -2.64}, "dipole_e_Å": 0.0}, "the free molecule": {"bonded_neighbours_Å": {"O65": "H68 0.97, C66 1.34", "O67": "C66 1.20", "H68": "O65 0.97"}, "bader_charges_e": {"O65": -1.15, "O67": -1.21, "H68": 0.59}, "homo_lumo_gap_eV": {"r²SCAN+rVV10": 6.06}}, "the bound molecule": {"bonded_neighbours_Å": {"Cu53": "O67 2.12, 9 Cu at 2.53 to 2.58", "Cu58": "9 Cu at 2.48 to 2.54", "O65": "H68 1.00, C66 1.31", "O67": "C66 1.22, Cu53 2.12", "H68": "O65 1.00"}, "bader_charges_e": {"Cu53": 0.17, "Cu58": -0.08, "O65": -1.18, "O67": -1.23, "H68": 0.56, "sum over the atoms from the gas": -0.05}, "work_function_eV": 4.21, "dipole_e_Å": 0.35}}, "vibrations": {"method": "r²SCAN+rVV10, harmonic, with imaginary wavenumbers written as negative", "moving_atoms": "CH2O2", "zero_point_energy_less_the_reactants_eV": 0.01, "wavenumbers_per_cm": [3142, 3055, 1687, 1404, 1329, 1178, 1036, 719, 664, 194, 193, 118, 62, 48, 39]}, "positions_Å": "Cu53 2.51 5.83 12.26; Cu58 3.77 8.02 12.11; O65 2.52 7.68 15.17; C66 2.52 6.38 15.27; O67 2.51 5.57 14.36; H68 2.52 7.94 14.21; H69 2.53 6.06 16.32"}, "reactions": [{"sort": "scission of its O–H bond", "equation": "HCOOH → O₂CH* + H*, by O–H scission", "reacting_bonds": {"where_the_path's_search_began": "over one Cu atom", "bonds_to_break": ["O65–H68"], "pairs_that_the_search_drew_together": ["H68–Cu60", "O67–Cu60"]}, "outcome": "One saddle was found on the path.", "values": [{"quantity": "barrier, from the bound molecule to the highest saddle", "eV": {"r²SCAN+rVV10": 0.6, "optB88-vdW": 0.65, "rev-vdW-DF2": 0.63, "RPBE": 0.75}, "agreement": "The slab's 3 methods with dispersion span 0.05 eV, or 8% of r²SCAN+rVV10's value."}, {"quantity": "energy of the highest saddle, from the reactants apart", "eV": {"r²SCAN+rVV10": 0.0, "optB88-vdW": 0.2, "rev-vdW-DF2": 0.23, "RPBE": 0.9}, "agreement": "The slab's 3 methods with dispersion span 0.23 eV."}, {"quantity": "reaction energy with all the products on the surface, from the reactants apart", "eV": {"r²SCAN+rVV10": -1.17, "optB88-vdW": -0.78, "rev-vdW-DF2": -0.73, "RPBE": 0.05}, "agreement": "The slab's 3 methods with dispersion agree on the sign, and span 0.44 eV, or 38% of r²SCAN+rVV10's value. RPBE, without dispersion, has the opposite sign to r²SCAN+rVV10."}], "states": [{"state": "the path's start", "is": "a minimum", "energy_eV": -0.6, "lengths_Å": {"O65–H68": 1.0, "H68–Cu60": 2.87, "O67–Cu60": 2.11}, "bonded_neighbours_Å": {"Cu60": "O67 2.11, 9 Cu at 2.53 to 2.58", "O65": "H68 1.00, C66 1.31", "O67": "C66 1.22, Cu60 2.11", "H68": "O65 1.00"}, "bader_charges_e": {"Cu60": 0.18, "O65": -1.18, "O67": -1.23, "H68": 0.56, "sum over the atoms from the gas": -0.05}, "work_function_eV": 4.21, "dipole_e_Å": 0.35}, {"state": "the saddle", "is": "a saddle", "energy_eV": 0.0, "lengths_Å": {"O65–H68": 1.49, "H68–Cu60": 2.87, "O67–Cu60": 1.96}, "imaginary_wavenumber_per_cm": 1029, "bonded_neighbours_Å": {"Cu60": "O67 1.96, 9 Cu at 2.55 to 2.57", "O65": "C66 1.26", "O67": "C66 1.26, Cu60 1.96", "H68": "Cu59 1.80, Cu64 1.80"}, "bader_charges_e": {"Cu60": 0.23, "O65": -1.15, "O67": -1.23, "H68": 0.05, "sum over the atoms from the gas": -0.54}, "work_function_eV": 4.81, "dipole_e_Å": 0.06, "other_bonds_since_the_reactants": "Cu59–H68 and Cu64–H68 formed"}, {"state": "the path's end", "is": "a minimum", "energy_eV": -1.17, "lengths_Å": {"O65–H68": 3.86, "H68–Cu60": 3.11, "O67–Cu60": 1.97}, "bonded_neighbours_Å": {"Cu60": "O67 1.97, 9 Cu at 2.50 to 2.61", "O65": "C66 1.26, Cu61 1.98", "O67": "C66 1.26, Cu60 1.97", "H68": "Cu63 1.71, Cu64 1.74, Cu59 1.74"}, "bader_charges_e": {"Cu60": 0.22, "O65": -1.22, "O67": -1.22, "H68": -0.3, "sum over the atoms from the gas": -0.96}, "work_function_eV": 4.74, "dipole_e_Å": 0.1, "other_bonds_since_the_reactants": "Cu59–H68, Cu61–O65, Cu63–H68 and Cu64–H68 formed"}], "vibrations_at_its_top": {"method": "r²SCAN+rVV10, harmonic, with imaginary wavenumbers written as negative", "moving_atoms": "CH2O2", "zero_point_energy_less_the_reactants_eV": -0.2, "wavenumbers_per_cm": [2957, 1566, 1373, 1330, 1024, 813, 736, 706, 313, 229, 216, 67, 63, 35, -1033]}, "positions_Å": {"the saddle": "Cu59 7.57 1.44 12.13; Cu60 6.29 3.64 12.26; Cu64 8.83 3.63 12.13; O65 8.26 2.50 14.76; C66 7.20 3.12 15.01; O67 6.35 3.60 14.22; H68 8.60 2.30 13.32; H69 6.98 3.25 16.09", "the path's end": "Cu59 7.57 1.44 12.17; Cu60 6.24 3.63 12.22; Cu61 7.56 5.84 12.23; Cu63 10.07 1.45 12.18; Cu64 8.85 3.60 12.15; O65 7.54 5.65 14.20; C66 6.90 4.72 14.75; O67 6.26 3.80 14.19; H68 8.83 2.17 13.13; H69 6.91 4.71 15.85"}}, {"sort": "scission of one of its C–H bonds", "equation": "HCOOH → CHO₂* + H*, by C–H scission", "reacting_bonds": {"where_the_path's_search_began": "at a C bonded to one H and two O, over one Cu atom", "bonds_to_break": ["C66–H69"], "pairs_that_the_search_drew_together": ["H69–Cu60", "C66–Cu60"]}, "outcome": "One saddle was found on the path.", "values": [{"quantity": "barrier, from the bound molecule to the highest saddle", "eV": {"r²SCAN+rVV10": 1.09, "optB88-vdW": 1.3, "rev-vdW-DF2": 1.2, "RPBE": 1.42}, "agreement": "The slab's 3 methods with dispersion span 0.21 eV, or 19% of r²SCAN+rVV10's value."}, {"quantity": "energy of the highest saddle, from the reactants apart", "eV": {"r²SCAN+rVV10": 0.49, "optB88-vdW": 0.85, "rev-vdW-DF2": 0.8, "RPBE": 1.56}, "agreement": "The slab's 3 methods with dispersion agree on the sign, and span 0.36 eV, or 73% of r²SCAN+rVV10's value. RPBE, without dispersion, has the same sign as r²SCAN+rVV10."}, {"quantity": "reaction energy with all the products on the surface, from the reactants apart", "eV": {"r²SCAN+rVV10": -0.38, "optB88-vdW": 0.05, "rev-vdW-DF2": 0.03, "RPBE": 0.8}, "agreement": "The slab's 3 methods with dispersion disagree on the sign, and span 0.43 eV, or 113% of r²SCAN+rVV10's value. RPBE, without dispersion, has the opposite sign to r²SCAN+rVV10."}], "states": [{"state": "the saddle", "is": "a saddle", "energy_eV": 0.49, "lengths_Å": {"C66–H69": 1.46, "H69–Cu60": 1.65, "C66–Cu60": 2.03}, "imaginary_wavenumber_per_cm": 938, "bonded_neighbours_Å": {"Cu60": "H69 1.65, C66 2.03, 9 Cu at 2.48 to 2.63", "C66": "O67 1.23, O65 1.33, Cu60 2.03", "H69": "Cu60 1.65"}, "bader_charges_e": {"Cu60": 0.11, "C66": 1.45, "H69": -0.08, "sum over the atoms from the gas": -0.35}, "work_function_eV": 4.88, "dipole_e_Å": 0.03, "other_bonds_since_the_reactants": "Cu57–O67 formed"}, {"state": "the path's end", "is": "a minimum", "energy_eV": -0.38, "lengths_Å": {"C66–H69": 3.49, "H69–Cu60": 1.73, "C66–Cu60": 2.87}, "bonded_neighbours_Å": {"Cu60": "H69 1.73, 9 Cu at 2.50 to 2.62", "C66": "O67 1.24, O65 1.33, Cu61 1.93", "H69": "Cu55 1.72, Cu60 1.73, Cu56 1.73"}, "bader_charges_e": {"Cu60": 0.13, "C66": 1.33, "H69": -0.3, "sum over the atoms from the gas": -0.72}, "work_function_eV": 5.06, "dipole_e_Å": -0.05, "other_bonds_since_the_reactants": "Cu55–H69, Cu56–H69, Cu57–O67 and Cu61–C66 formed"}]}], "rates": {"about": "Rates are by transition-state theory, from each named method's energies on r²SCAN+rVV10's structures, with a value for each temperature. The spread is the range of the methods' logarithms. rev-vdW-DF2 and optB88-vdW are close kin, so their agreement shows little. Gases are ideal, with their translation, rigid rotation, symmetry number and spin. Calculated vibrations are r²SCAN+rVV10's harmonic ones, of the whole molecule and of the surface's light atoms that it engages. A small imaginary one counts as real, and any under 50 cm⁻¹ is raised to that. Estimated vibrations come from a rule of ours, which turns a gas's rigid motions into soft vibrations and is fitted to calculated ones, so their prefactors are only typical ones. On 919 calculated states, most of them outside that fit, it misses the free energy's thermal part by 12% on average (about 13-fold in a rate at 280 °C), and by far more with bulky ligands, so it's shifted to match a like calculated state where there is one. Every site is taken to cover 0.2 nm², to match the calculated one, to ignore its neighbours and to trap each molecule that strikes it while it's empty. Desorption follows from that by detailed balance. “At once” marks a constant over kT/h, about 10¹³ s⁻¹, where this theory fails and no spread is given. A reaction's rate is how fast an unreacted site is converted for good, if that were its only reaction. A product can fall back until its by-product leaves, or until a further step uses it up, which is assumed to take a second. Only the time that a site spends unreacted is counted, so a rate can exceed that step's. An H atom that splits off an arriving molecule on a metal is assumed not to return. The rate includes the wait for a molecule, so it can't exceed the collisions, and methods that all reach that limit may still differ on the barrier. Tunnelling, other conformers and a weakly bound molecule's free gliding are left out, so the spread isn't the whole error. These are single steps on an ideal face, and not rates of growth.", "celsius": [150, 250, 350, 450], "gas_pressure_Pa": 10, "log10_collisions_with_a_site_per_second": [4.6, 4.5, 4.5, 4.5], "the_whole_molecule": {"vibrations": "calculated", "entropy_of_adsorption_J_per_mol_K_at_250_C_and_1_bar": -146, "desorption": {"log10_prefactor_per_second_at_250_C": 16.0, "arrhenius_activation_energy_eV_at_250_C": {"r²SCAN+rVV10": 0.52, "rev-vdW-DF2": 0.32, "optB88-vdW": 0.37}, "log10_rate_constant_per_second": {"r²SCAN+rVV10": [9.8, 11.0, 11.8, 12.3], "rev-vdW-DF2": [12.1, 12.8, "at once", "at once"], "optB88-vdW": [11.5, 12.4, 13.0, "at once"], "spread": [2.3, 1.8, null, null]}}, "log10_share_of_sites_taken_if_it_did_not_react": {"r²SCAN+rVV10": [-5.2, -6.4, -7.3, -7.8], "rev-vdW-DF2": [-7.5, -8.3, -8.8, -9.2], "optB88-vdW": [-7.0, -7.9, -8.5, -8.9], "spread": [2.3, 1.9, 1.5, 1.4]}}, "reactions": [{"equation": "HCOOH → O₂CH* + H*, by O–H scission", "note": "By r²SCAN+rVV10 at 150 °C its H could return within a second, so its rate holds only if that H is carried off.", "vibrations": "calculated", "over_its_transition_state_from_the_bound_molecule": {"log10_prefactor_per_second_at_250_C": 12.9, "arrhenius_activation_energy_eV_at_250_C": {"r²SCAN+rVV10": 0.42, "rev-vdW-DF2": 0.46, "optB88-vdW": 0.47}, "log10_rate_constant_per_second": {"r²SCAN+rVV10": [7.8, 8.8, 9.5, 10.0], "rev-vdW-DF2": [7.5, 8.5, 9.2, 9.7], "optB88-vdW": [7.3, 8.3, 9.1, 9.6], "spread": [0.5, 0.5, 0.4, 0.4]}}, "log10_reverse_rate_constant_per_second": {"r²SCAN+rVV10": [0.6, 3.2, 4.9, 6.2], "rev-vdW-DF2": [3.2, 5.3, 6.7, 7.7], "optB88-vdW": [2.9, 5.0, 6.5, 7.5], "spread": [2.6, 2.1, 1.8, 1.5]}, "log10_chance_that_a_colliding_molecule_reacts_before_it_leaves": {"r²SCAN+rVV10": [-1.9, -2.2, -2.3, -2.3], "rev-vdW-DF2": [-4.6, -4.3, -4.1, -3.9], "optB88-vdW": [-4.3, -4.1, -3.9, -3.7], "spread": [2.7, 2.1, 1.8, 1.6]}, "log10_rate_per_site_per_second_if_it_were_the_only_reaction": {"r²SCAN+rVV10": [2.7, 2.4, 2.2, 2.1], "rev-vdW-DF2": [0.0, 0.2, 0.4, 0.5], "optB88-vdW": [0.3, 0.5, 0.6, 0.7], "spread": [2.7, 2.2, 1.8, 1.6]}}, {"equation": "HCOOH → CHO₂* + H*, by C–H scission", "note": "By r²SCAN+rVV10 at 150 °C its H could return within a second, so its rate holds only if that H is carried off.", "vibrations": "calculated and estimated", "over_its_transition_state_from_the_bound_molecule": {"log10_prefactor_per_second_at_250_C": 12.9, "log10_rate_constant_per_second": {"r²SCAN+rVV10": [2.0, 4.1, 5.5, 6.6], "rev-vdW-DF2": [0.7, 3.0, 4.6, 5.8], "optB88-vdW": [-0.5, 2.1, 3.8, 5.1], "spread": [2.5, 2.0, 1.7, 1.5]}}, "log10_rate_per_site_per_second_if_it_were_the_only_reaction": {"r²SCAN+rVV10": [-3.2, -2.3, -1.7, -1.3], "rev-vdW-DF2": [-6.8, -5.3, -4.2, -3.4], "optB88-vdW": [-7.4, -5.8, -4.6, -3.8], "spread": [4.2, 3.5, 2.9, 2.5]}}]}, "run_times": ["placing of the adsorbate's starts, by geometry alone: 2 s on 4 vCPUs (Intel Xeon).", "relaxations with a learned potential, and not DFT, 2 runs (69 atoms): 3 to 28 s each on one shared H100.", "anneals by molecular dynamics, and relaxations with a learned potential, and not DFT, 3 runs (69 atoms): 35 to 63 s each on one shared H100.", "search for poses with the learned potential PET-MAD-S 1.6.0 and D3 (69 atoms): 1,045 s on 16 vCPUs (AMD EPYC).", "r²SCAN+rVV10 relaxation, with the learned potential PET-MAD choosing the steps, 8 runs (64 to 69 atoms): 101 to 616 s each on 16 vCPUs (AMD EPYC).", "r²SCAN+rVV10 single point, with a search for lower electronic states, 9 runs (64 to 69 atoms): 477 to 711 s each on 16 vCPUs (AMD EPYC).", "r²SCAN+rVV10 relaxation of a molecule in the DFT code, with the learned potential PET-MAD choosing the steps (5 atoms): 20 s on 8 vCPUs (AMD EPYC).", "r²SCAN+rVV10 single point of a molecule in the DFT code, with a search for lower electronic states (5 atoms): 20 s on 8 vCPUs (AMD EPYC).", "search for the step's paths with the learned potential PET-MAD and D3(BJ), 2 runs (69 atoms): 1,134 to 1,155 s each on 16 vCPUs (AMD EPYC, Intel Xeon).", "r²SCAN+rVV10 search for saddles and their ends in the DFT code, with the learned potential PET-MAD choosing the steps, 2 runs (69 atoms): 2,197 to 2,522 s each on 16 vCPUs (AMD EPYC).", "rev-vdW-DF2 single point of a molecule in the DFT code, with a search for lower electronic states (5 atoms): 15 s on 8 vCPUs (AMD EPYC).", "optB88-vdW single point of a molecule in the DFT code, with a search for lower electronic states (5 atoms): 12 s on 8 vCPUs (AMD EPYC).", "RPBE single point of a molecule in the DFT code, with a search for lower electronic states (5 atoms): 9 s on 8 vCPUs (AMD EPYC).", "rev-vdW-DF2 single point, with a search for lower electronic states, 2 runs (64 to 69 atoms): 199 to 417 s each on 16 vCPUs (AMD EPYC).", "optB88-vdW single point, with a search for lower electronic states, 2 runs (64 to 69 atoms): 205 to 339 s each on 16 vCPUs (AMD EPYC).", "RPBE single point, with a search for lower electronic states, 2 runs (64 to 69 atoms): 219 to 233 s each on 16 vCPUs (AMD EPYC).", "rev-vdW-DF2 single points on 3 structures in the DFT code, with a search for lower electronic states, 2 runs (69 atoms): 990 to 1,060 s each on 16 vCPUs (AMD EPYC).", "optB88-vdW single points on 3 structures in the DFT code, with a search for lower electronic states, 2 runs (69 atoms): 878 to 1,198 s each on 16 vCPUs (AMD EPYC, Intel Xeon).", "RPBE single points on 3 structures in the DFT code, with a search for lower electronic states, 2 runs (69 atoms): 739 to 1,147 s each on 16 vCPUs (AMD EPYC).", "r²SCAN+rVV10 force constants by finite differences in the DFT code, 3 runs (69 atoms): 1,108 to 1,777 s each on 16 vCPUs (AMD EPYC, Intel Xeon).", "r²SCAN+rVV10 force constants by finite differences in the DFT code (5 atoms): 75 s on 8 vCPUs (AMD EPYC)."]}